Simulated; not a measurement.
{"formula": "C16H20CaO12P2", "space_group": "P-1", "property": "spin–orbit splittings at the band edges", "method": {"name": "r²SCAN with spin–orbit coupling", "program": "dft", "known_error": "In our tests on 11 semiconductors with no atom heavier than tellurium, r²SCAN's split-off energies were typically 5% under the measured ones (in Carrier and Wei, arXiv:cond-mat/0403409), while its gaps are usually too narrow, and its spin splittings have had only one test against measurement (Sakano et al., arXiv:1205.3005)."}, "notes": ["The bands, and so the gap, were made self-consistent with spin–orbit coupling, with no atom moved.", "The crystal has an inversion, which with time reversal keeps every level twofold, so no band's spins are split.", "Coordinates of k are in the reciprocal axes of the conventional cell.", "The remaining notes are on the crystal's structure and ground state.", "The gap in r²SCAN+rVV10 is typically 20 to 30% too narrow, by our tests."], "values": {"r²SCAN_gap_without_the_coupling_eV": 3.49, "r²SCAN_gap_with_the_coupling_eV": 3.49, "valence_top_at": "zone-boundary point k = (−0.5, 0.5, 0.5)", "conduction_bottom_at": "zone-boundary point k = (−0.5, 0.5, 0.5)", "valence_spin_splitting_meV": 0, "valence_spin_splitting_coefficient_α_eV_Å": 0, "conduction_spin_splitting_meV": 0, "conduction_spin_splitting_coefficient_α_eV_Å": 0}, "structure": {"cell": {"a": 5.152, "b": 5.74, "c": 16.487, "alpha": 92.56, "beta": 92.31, "gamma": 93.52}, "sites": [["Ca", "1a", 0, 0, 0], ["H", "2i", -0.0399, 0.4024, 0.8047], ["H", "2i", -0.0272, 0.8202, 0.7617], ["H", "2i", 0.0684, 0.3294, 0.5222], ["H", "2i", 0.1002, 0.0762, 0.6509], ["H", "2i", 0.2331, 0.2357, 0.7906], ["H", "2i", 0.3395, 0.8112, 0.1148], ["H", "2i", 0.3009, 0.4465, 0.0546], ["H", "2i", 0.4698, 0.0609, 0.1069], ["H", "2i", 0.4477, 0.6481, 0.3074], ["H", "2i", 0.4585, 0.975, 0.5635], ["C", "2i", 0.13, 0.7755, 0.723], ["C", "2i", 0.1719, 0.4132, 0.8012], ["C", "2i", 0.2026, 0.9199, 0.6613], ["C", "2i", 0.2662, 0.4153, 0.4307], ["C", "2i", 0.2554, 0.5699, 0.7353], ["C", "2i", 0.4022, 0.8622, 0.6114], ["C", "2i", 0.4544, 0.5121, 0.6853], ["C", "2i", 0.4726, 0.3432, 0.3769], ["P", "2i", 0.2981, 0.5153, 0.9004], ["O", "2i", 0.1552, 0.5976, 0.4218], ["O", "2i", 0.2031, 0.3469, 0.963], ["O", "2i", 0.2147, 0.2719, 0.4886], ["O", "2i", 0.2471, 0.7678, 0.9189], ["O", "2i", 0.3009, 0.9746, 0.1112], ["O", "2i", 0.3946, 0.5039, 0.1071]], "relaxed_in": "r²SCAN+rVV10", "starting_structure": "a measured one from the Crystallography Open Database"}, "ground_state": {"method": "r²SCAN+rVV10", "program": "dft", "energy_above_hull_meV_per_atom": 120, "magnetic_order": "none"}, "notes_on_the_results": {"notes": ["Without the coupling, neither edge is a threefold level that lies clear of the other bands, so no split-off energy is given."]}, "run_times": {"this_property": ["r²SCAN single point, 2 runs (51 atoms): 9 s (18 k-points) and 20 s (98 k-points) on 16 vCPUs (AMD EPYC).", "r²SCAN single point with band energies, 3 runs (51 atoms, 18 k-points): from 16 s (bands at 45 k-points) to 24 s (bands at 79 k-points) on 16 vCPUs (AMD EPYC), summing to 57 s.", "r²SCAN+SOC single point with band energies (51 atoms, 18 k-points, with a search for the band edges over many further k-points): 45 s on 16 vCPUs (AMD EPYC).", "Together these used 35 vCPU-minutes."]}}